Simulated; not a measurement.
{"material": "amorphous Mg₀.₆Al₀.₄O₁.₂ on monolayer MoS₂", "family": "amorphous insulators on monolayer channels", "design": {"channel": "MoS2", "host": "Mg", "guest": "Al", "share": 0.4, "nitrogen": 0}, "what": "one periodic stack of amorphous Mg₀.₆Al₀.₄O₁.₂ and monolayer MoS₂, with two interfaces", "formula": "Al26Mg39Mo12H8O82S24", "method": "A stack is periodic, with one perfect trigonal prismatic sheet of 12 formula units between the two faces of a film of the insulator. The film was melted and quenched alone by the learned potential PET-MAD, with every mass set to 25 u, and four hydrogens on each face, which extra anions balance (two H₂O in an oxide). Restraints kept it within 21 Å, the anions apart, and each hydrogen on an anion near its face. That potential, with D3's dispersion, laid the sheet on the film and set the stack's height. Then r²SCAN+rVV10 relaxed its atoms for up to about eight steps at Γ, and r²SCAN at one other k-point lined up the sheet and the film's middle by the potentials at their atoms. The insulator's edges are medians over 6 cells of the glass alone, which PET-MAD quenched and r²SCAN relaxed. They are from PBE0 with 1/ε∞ of exact exchange, in one snapshot of PET-MAD's zero-point and 300 K vibrations. The sheet is cut from the 2H crystal, as r²SCAN+rVV10 relaxes that. Its edges are the free sheet's in HSE06, each moved as spin–orbit coupling moves r²SCAN's. The code is our DFT code, but for the crystal, the spin–orbit shifts and the glass's ε∞, which are VASP's.", "check_against_measurements": {"summary": "This method failed its check, against 20 barriers for holes by photoemission on MoS₂ and WS₂ of one or more layers. A change of insulator was 1.31 eV off (root mean square), where 0.5 was allowed and predicting no change gives 1.28. The values were 1.0 eV off, and the worst, one each of TiO₂ and ZnO, 2.5 eV. Three changes of channel on silica were 0.95 eV off, against 0.57. Six conduction edges by internal photoemission were from 0.4 eV too low to 1.4 eV too high. These figures are from before hydrogen was tethered to the anions in the melt. The channel's gap, which the barrier for electrons subtracts, is unchecked, as are the density, the permittivity and the bonds.", "properties": {}}, "caveats": ["The barriers rest on the dipoles of the film's faces, which the potential and the assumed amount of hydrogen set, and the standard errors leave that out. The potential feels no long-range field, and nothing keeps a film unpolarised. So a stack's barriers are for the film's middle, between faces whose own can differ by 2 eV. An insulator that is grown on a sheet may meet it quite differently, and its screening of the sheet's gap isn't included.", "A stack has a gap if r²SCAN gives it over 0.3 eV at its one k-point. The others are averaged in, and the mean is unsound if they are the majority.", "By our own rule, a cell is partly crystallised if its cations' strongest Bragg peak is over half a perfect crystal's. Glassy ones have 0.15 to 0.4 of it, and some lie between.", "The hybrid's gaps of these glasses can miss those of real films by about 2 eV either way. Silica's is 9.9 eV against a measured 8.9 (Afanas'ev and Stesmans, 2000).", "The quick quench leaves defects in some films, such as molecules of water, or silicon with under four anions."], "this_stack": {"electron_barrier_ev": 2.613, "hole_barrier_ev": 1.698, "r2scan_gap_at_one_k_point_ev": 1.664}, "mean_of_all_stacks": {"electron_barrier_ev": 2.762, "hole_barrier_ev": 1.548, "percent_with_a_gap": 100.0}, "partly_crystallised": false, "strongest_bragg_peak_of_the_cations": 0.241, "closest_pair_across_without_hydrogen": {"atoms": "S–O", "angstrom": 2.88}, "hydrogens_on_no_anion": 0, "oxygens_with_two_or_more_hydrogens": 0, "quench_ps": 15.3, "structure_from_learned_potential": {"lattice_angstrom": [[11.0, 0.0, 0.0], [-5.5, 9.526, 0.0], [0.0, 0.0, 26.712]], "sites_fractional": [["Mo", 0.1495, 0.6574, 0.0639], ["S", 0.8147, 0.3259, 0.0064], ["S", 0.8143, 0.3243, 0.1211], ["Mo", 0.3152, 0.9903, 0.0643], ["S", 0.9823, 0.656, 0.0053], ["S", 0.9828, 0.6566, 0.1211], ["Mo", 0.1493, 0.1574, 0.0649], ["S", 0.8134, 0.8231, 0.0053], ["S", 0.8146, 0.8244, 0.1214], ["Mo", 0.3153, 0.4916, 0.0648], ["S", 0.9842, 0.1577, 0.0067], ["S", 0.9804, 0.157, 0.1221], ["Mo", 0.4817, 0.8238, 0.0645], ["S", 0.1497, 0.4911, 0.0059], ["S", 0.1483, 0.4917, 0.1225], ["Mo", 0.4822, 0.3247, 0.0654], ["S", 0.1495, 0.9917, 0.0058], ["S", 0.1459, 0.9878, 0.1217], ["Mo", 0.6475, 0.6567, 0.0642], ["S", 0.3164, 0.3251, 0.0072], ["S", 0.3145, 0.3248, 0.1234], ["Mo", 0.8142, 0.9902, 0.0636], ["S", 0.4813, 0.6573, 0.0063], ["S", 0.4822, 0.6583, 0.1226], ["Mo", 0.6476, 0.1569, 0.0639], ["S", 0.3163, 0.8245, 0.006], ["S", 0.315, 0.8241, 0.1226], ["Mo", 0.8144, 0.4915, 0.064], ["S", 0.4818, 0.1589, 0.0062], ["S", 0.4817, 0.1567, 0.1229], ["Mo", 0.9808, 0.8224, 0.063], ["S", 0.6467, 0.4898, 0.0063], ["S", 0.6494, 0.4923, 0.1228], ["Mo", 0.9826, 0.3253, 0.0641], ["S", 0.647, 0.9898, 0.0059], ["S", 0.649, 0.9912, 0.1221], ["O", 0.7047, 0.4872, 0.2727], ["Mg", 0.3739, 0.2409, 0.7847], ["Mg", 0.5351, 0.5908, 0.7976], ["O", 0.8062, 0.2408, 0.7302], ["O", 0.417, 0.4084, 0.2722], ["Mg", 0.4652, 0.5962, 0.3083], ["O", 0.7201, 0.4847, 0.571], ["Al", 0.5913, 0.9293, 0.6797], ["Al", 0.1856, 0.2816, 0.6902], ["O", 0.4774, 0.099, 0.4345], ["O", 0.6588, 0.4125, 0.463], ["O", 0.9249, 0.3194, 0.6196], ["O", 0.1955, 0.8322, 0.4989], ["O", 0.4574, 0.2492, 0.6242], ["O", 0.4583, 0.8466, 0.4442], ["O", 0.0114, 0.8881, 0.3036], ["O", 0.4788, 0.7421, 0.6596], ["O", 0.3001, 0.5801, 0.5738], ["Mg", 0.1744, 0.6621, 0.5338], ["Al", 0.6498, 0.3729, 0.8105], ["Mg", 0.8671, 0.0718, 0.6246], ["O", 0.7352, 0.391, 0.6633], ["Mg", 0.6859, 0.4365, 0.3855], ["Al", 0.5376, 0.9904, 0.403], ["O", 0.7268, 0.623, 0.3692], ["O", 0.3006, 0.4775, 0.3723], ["O", 0.8797, 0.6972, 0.4832], ["Al", 0.3899, 0.2357, 0.5639], ["Al", 0.3055, 0.8653, 0.7359], ["O", 0.9128, 0.512, 0.4148], ["Al", 0.4936, 0.2471, 0.4682], ["O", 0.4901, 0.3185, 0.3575], ["Al", 0.5277, 0.3475, 0.2921], ["O", 0.9467, 0.7793, 0.2226], ["Mg", 0.4072, 0.9632, 0.5026], ["O", 0.8914, 0.7153, 0.6705], ["Mg", 0.9229, 0.2219, 0.2701], ["O", 0.0903, 0.1809, 0.6358], ["Al", 0.5544, 0.8034, 0.4881], ["O", 0.6948, 0.0848, 0.645], ["Mg", 0.6098, 0.5443, 0.5262], ["O", 0.7541, 0.8926, 0.6622], ["Mg", 0.7051, 0.9195, 0.3338], ["O", 0.2022, 0.6641, 0.3677], ["O", 0.2381, 0.0852, 0.2246], ["O", 0.8966, 0.9163, 0.7695], ["O", 0.7818, 0.3581, 0.8446], ["O", 0.5021, 0.8667, 0.5396], ["Mg", 0.7895, 0.7596, 0.6218], ["O", 0.9012, 0.1746, 0.8207], ["Mg", 0.3168, 0.3137, 0.3857], ["Mg", 0.2502, 0.2639, 0.2383], ["Al", 0.846, 0.5175, 0.4758], ["O", 0.0185, 0.738, 0.8243], ["O", 0.2184, 0.4488, 0.6696], ["O", 0.64, 0.0478, 0.8371], ["Mg", 0.0384, 0.9922, 0.2407], ["Mg", 0.3536, 0.1032, 0.6751], ["O", 0.9287, 0.9463, 0.5858], ["Mg", 0.8598, 0.0468, 0.4339], ["O", 0.2931, 0.6042, 0.2868], ["O", 0.0521, 0.1727, 0.2475], ["Mg", 0.0819, 0.7647, 0.6577], ["O", 0.8848, 0.3557, 0.2356], ["O", 0.7775, 0.5275, 0.7772], ["O", 0.2143, 0.7099, 0.7014], ["Al", 0.0469, 0.3904, 0.4857], ["O", 0.4703, 0.1662, 0.5262], ["Al", 0.035, 0.6565, 0.3771], ["O", 0.9499, 0.4692, 0.5144], ["O", 0.1786, 0.9669, 0.6431], ["O", 0.4632, 0.9872, 0.704], ["Mg", 0.7613, 0.9679, 0.8132], ["O", 0.8771, 0.9392, 0.3779], ["Mg", 0.2145, 0.5482, 0.7371], ["O", 0.2791, 0.9535, 0.877], ["O", 0.191, 0.9326, 0.7471], ["Mg", 0.1662, 0.1721, 0.4928], ["Mg", 0.7879, 0.7623, 0.4192], ["O", 0.0506, 0.4557, 0.7777], ["O", 0.7287, 0.3068, 0.3442], ["Al", 0.7666, 0.8604, 0.7243], ["Mg", 0.7514, 0.5579, 0.7064], ["Al", 0.3199, 0.4909, 0.52], ["Mg", 0.4557, 0.0143, 0.8433], ["O", 0.5817, 0.533, 0.658], ["O", 0.2138, 0.121, 0.5555], ["Mg", 0.8451, 0.857, 0.5223], ["Al", 0.6142, 0.4108, 0.6247], ["O", 0.3462, 0.2655, 0.4539], ["Al", 0.7886, 0.2048, 0.8594], ["Al", 0.1823, 0.8883, 0.8164], ["Mg", 0.119, 0.3612, 0.6017], ["O", 0.3929, 0.5584, 0.7483], ["Mg", 0.8664, 0.2839, 0.3857], ["Mg", 0.3694, 0.0343, 0.2412], ["O", 0.7177, 0.0686, 0.3952], ["Al", 0.7886, 0.2627, 0.6653], ["O", 0.2098, 0.548, 0.4768], ["Al", 0.1045, 0.0402, 0.6053], ["O", 0.731, 0.0778, 0.2909], ["O", 0.0174, 0.9792, 0.4755], ["Mg", 0.8994, 0.48, 0.5897], ["Al", 0.3461, 0.7726, 0.3159], ["Mg", 0.0889, 0.7815, 0.2693], ["O", 0.1927, 0.0831, 0.817], ["O", 0.3301, 0.8581, 0.8003], ["Mg", 0.2519, 0.6342, 0.6395], ["O", 0.6718, 0.7508, 0.2849], ["Al", 0.0615, 0.8446, 0.4691], ["O", 0.8185, 0.1797, 0.9207], ["O", 0.2875, 0.8539, 0.2735], ["O", 0.2917, 0.2173, 0.7167], ["O", 0.2022, 0.1114, 0.3685], ["O", 0.417, 0.4052, 0.5464], ["O", 0.6599, 0.9349, 0.7438], ["Al", 0.9574, 0.2746, 0.7658], ["Al", 0.1798, 0.499, 0.3346], ["O", 0.6916, 0.7555, 0.838], ["O", 0.4723, 0.0129, 0.3445], ["O", 0.0563, 0.2109, 0.7362], ["O", 0.6708, 0.7234, 0.5617], ["O", 0.5262, 0.1921, 0.7921], ["O", 0.1362, 0.3282, 0.5269], ["Mg", 0.8664, 0.4397, 0.2946], ["Mg", 0.9474, 0.5343, 0.8096], ["Mg", 0.3779, 0.111, 0.3723], ["O", 0.0937, 0.6426, 0.6032], ["Mg", 0.6226, 0.0977, 0.7602], ["O", 0.5136, 0.4138, 0.8188], ["Al", 0.6261, 0.1453, 0.3109], ["Mg", 0.5064, 0.731, 0.5855], ["O", 0.0043, 0.3704, 0.3284], ["Al", 0.0432, 0.9583, 0.3627], ["O", 0.6614, 0.6803, 0.7375], ["O", 0.5301, 0.1959, 0.2694], ["O", 0.9634, 0.2546, 0.4434], ["O", 0.4945, 0.7839, 0.3481], ["O", 0.0575, 0.8202, 0.4016], ["O", 0.4734, 0.6159, 0.4836], ["Mg", 0.0942, 0.0482, 0.7501], ["O", 0.9722, 0.6312, 0.3157], ["Mg", 0.8187, 0.6961, 0.3035], ["Mg", 0.343, 0.6439, 0.4185], ["O", 0.7287, 0.867, 0.4683], ["Mg", 0.8491, 0.7314, 0.7997], ["Al", 0.5049, 0.6111, 0.6957], ["H", 0.7022, 0.4964, 0.2369], ["H", 0.833, 0.3338, 0.2051], ["H", 0.6748, 0.7779, 0.2504], ["H", 0.9279, 0.7411, 0.1894], ["H", 0.6835, 0.7436, 0.8738], ["H", 0.1614, 0.1073, 0.8469], ["H", 0.2449, 0.9765, 0.9064], ["H", 0.9142, 0.2184, 0.931]]}, "structure_after_r2scan": {"lattice_angstrom": [[11.0, 0.0, 0.0], [-5.5, 9.526, 0.0], [0.0, 0.0, 26.712]], "sites_fractional": [["Mo", 0.0693, 0.589, 0.07], ["S", 0.7354, 0.2563, 0.0118], ["S", 0.7339, 0.2542, 0.128], ["Mo", 0.2359, 0.9227, 0.0701], ["S", 0.9021, 0.5886, 0.0115], ["S", 0.902, 0.5879, 0.1279], ["Mo", 0.0689, 0.0899, 0.0709], ["S", 0.7353, 0.7556, 0.0116], ["S", 0.7357, 0.7561, 0.1284], ["Mo", 0.2361, 0.4235, 0.0703], ["S", 0.9034, 0.0892, 0.0121], ["S", 0.9013, 0.0891, 0.1292], ["Mo", 0.4024, 0.756, 0.0702], ["S", 0.0692, 0.4224, 0.0118], ["S", 0.0693, 0.4226, 0.1288], ["Mo", 0.4029, 0.2559, 0.0709], ["S", 0.0695, 0.9241, 0.0116], ["S", 0.0699, 0.9236, 0.1279], ["Mo", 0.5685, 0.5889, 0.0703], ["S", 0.236, 0.2559, 0.0124], ["S", 0.2367, 0.2578, 0.1292], ["Mo", 0.7361, 0.923, 0.07], ["S", 0.4025, 0.5895, 0.0117], ["S", 0.4026, 0.59, 0.129], ["Mo", 0.5688, 0.0886, 0.0696], ["S", 0.2358, 0.756, 0.0116], ["S", 0.2354, 0.7557, 0.1288], ["Mo", 0.7346, 0.4219, 0.0701], ["S", 0.402, 0.0898, 0.0117], ["S", 0.4034, 0.0878, 0.1288], ["Mo", 0.9027, 0.7562, 0.0697], ["S", 0.5681, 0.4218, 0.0119], ["S", 0.5697, 0.4233, 0.1292], ["Mo", 0.9022, 0.2557, 0.0702], ["S", 0.5692, 0.922, 0.0114], ["S", 0.5692, 0.9228, 0.1286], ["O", 0.7173, 0.4995, 0.271], ["Mg", 0.3958, 0.26, 0.7844], ["Mg", 0.5586, 0.6096, 0.7969], ["O", 0.8303, 0.2611, 0.7299], ["O", 0.4269, 0.4145, 0.2678], ["Mg", 0.4785, 0.6061, 0.3047], ["O", 0.7398, 0.4997, 0.5702], ["Al", 0.6131, 0.9487, 0.6794], ["Al", 0.2095, 0.3017, 0.6897], ["O", 0.4973, 0.1133, 0.434], ["O", 0.6789, 0.4248, 0.4606], ["O", 0.9468, 0.3356, 0.6187], ["O", 0.2138, 0.8464, 0.4966], ["O", 0.4784, 0.2682, 0.6232], ["O", 0.477, 0.8593, 0.4404], ["O", 0.0253, 0.9014, 0.302], ["O", 0.5023, 0.7616, 0.6589], ["O", 0.3215, 0.5943, 0.5725], ["Mg", 0.1967, 0.6784, 0.5318], ["Al", 0.6722, 0.3922, 0.8096], ["Mg", 0.8912, 0.0956, 0.6246], ["O", 0.7558, 0.4086, 0.6633], ["Mg", 0.6989, 0.4499, 0.3833], ["Al", 0.5541, 0.0064, 0.401], ["O", 0.7396, 0.6366, 0.3676], ["O", 0.3161, 0.4896, 0.3692], ["O", 0.8973, 0.7095, 0.4804], ["Al", 0.4115, 0.2532, 0.5629], ["Al", 0.3263, 0.8842, 0.7351], ["O", 0.9319, 0.5247, 0.4123], ["Al", 0.5145, 0.262, 0.4676], ["O", 0.5044, 0.3312, 0.3542], ["Al", 0.5406, 0.3586, 0.289], ["O", 0.9439, 0.7772, 0.2244], ["Mg", 0.4253, 0.98, 0.502], ["O", 0.9148, 0.7329, 0.6685], ["Mg", 0.9326, 0.2332, 0.2662], ["O", 0.1154, 0.2007, 0.6353], ["Al", 0.5714, 0.8186, 0.4855], ["O", 0.7154, 0.1046, 0.6449], ["Mg", 0.6329, 0.5637, 0.5258], ["O", 0.779, 0.9151, 0.6623], ["Mg", 0.7173, 0.932, 0.3309], ["O", 0.2167, 0.6736, 0.3643], ["O", 0.2407, 0.0834, 0.2226], ["O", 0.919, 0.9376, 0.7694], ["O", 0.8038, 0.3787, 0.8442], ["O", 0.5156, 0.878, 0.5372], ["Mg", 0.815, 0.7837, 0.6213], ["O", 0.9241, 0.1957, 0.8205], ["Mg", 0.3331, 0.3276, 0.3838], ["Mg", 0.2564, 0.2654, 0.237], ["Al", 0.8655, 0.5305, 0.4732], ["O", 0.0397, 0.7581, 0.8243], ["O", 0.2409, 0.4685, 0.6691], ["O", 0.6641, 0.0679, 0.8396], ["Mg", 0.0407, 0.9961, 0.2386], ["Mg", 0.3762, 0.1226, 0.6741], ["O", 0.9513, 0.968, 0.5847], ["Mg", 0.8758, 0.0626, 0.431], ["O", 0.3039, 0.61, 0.2829], ["O", 0.0564, 0.1783, 0.2409], ["Mg", 0.1042, 0.7819, 0.6551], ["O", 0.8908, 0.3667, 0.2312], ["O", 0.7991, 0.5468, 0.7762], ["O", 0.2362, 0.7295, 0.7001], ["Al", 0.067, 0.4053, 0.4836], ["O", 0.4918, 0.1826, 0.5257], ["Al", 0.0518, 0.6696, 0.3749], ["O", 0.9697, 0.4836, 0.5122], ["O", 0.2014, 0.9849, 0.6418], ["O", 0.4845, 0.006, 0.7037], ["Mg", 0.7843, 0.9884, 0.8132], ["O", 0.8916, 0.9511, 0.376], ["Mg", 0.2379, 0.5684, 0.7364], ["O", 0.3016, 0.9721, 0.8768], ["O", 0.2122, 0.9516, 0.7472], ["Mg", 0.1862, 0.1852, 0.4913], ["Mg", 0.8016, 0.775, 0.4182], ["O", 0.0746, 0.4764, 0.7777], ["O", 0.7436, 0.3204, 0.3417], ["Al", 0.7885, 0.8818, 0.7244], ["Mg", 0.7748, 0.5778, 0.705], ["Al", 0.341, 0.5064, 0.5181], ["Mg", 0.4784, 0.0331, 0.8423], ["O", 0.6021, 0.55, 0.6579], ["O", 0.2354, 0.1384, 0.5543], ["Mg", 0.8659, 0.8772, 0.5214], ["Al", 0.6359, 0.4291, 0.6243], ["O", 0.3647, 0.2734, 0.4508], ["Al", 0.8134, 0.2272, 0.8596], ["Al", 0.2041, 0.9077, 0.8157], ["Mg", 0.1428, 0.3799, 0.6003], ["O", 0.4164, 0.578, 0.7478], ["Mg", 0.8825, 0.2997, 0.3836], ["Mg", 0.3795, 0.0444, 0.2424], ["O", 0.7337, 0.0829, 0.3915], ["Al", 0.8112, 0.2823, 0.6649], ["O", 0.2306, 0.5627, 0.4746], ["Al", 0.1271, 0.0595, 0.6045], ["O", 0.7414, 0.0893, 0.2868], ["O", 0.0367, 0.9926, 0.4738], ["Mg", 0.9202, 0.4956, 0.5875], ["Al", 0.3566, 0.7774, 0.3124], ["Mg", 0.101, 0.7939, 0.268], ["O", 0.2143, 0.1033, 0.8168], ["O", 0.3511, 0.8764, 0.7996], ["Mg", 0.2733, 0.6517, 0.6381], ["O", 0.6859, 0.7624, 0.2821], ["Al", 0.0785, 0.8571, 0.467], ["O", 0.8555, 0.2178, 0.9215], ["O", 0.2989, 0.8609, 0.2709], ["O", 0.3146, 0.2363, 0.7163], ["O", 0.216, 0.1257, 0.3657], ["O", 0.4385, 0.4211, 0.5437], ["O", 0.6809, 0.9548, 0.744], ["Al", 0.9816, 0.2954, 0.7655], ["Al", 0.1935, 0.508, 0.3318], ["O", 0.7148, 0.7753, 0.8374], ["O", 0.4866, 0.0305, 0.3432], ["O", 0.0804, 0.2322, 0.7358], ["O", 0.6941, 0.7421, 0.5615], ["O", 0.5489, 0.2107, 0.7917], ["O", 0.1566, 0.3433, 0.5248], ["Mg", 0.8811, 0.4525, 0.2923], ["Mg", 0.9697, 0.5546, 0.8087], ["Mg", 0.3916, 0.1256, 0.3739], ["O", 0.1156, 0.6581, 0.6012], ["Mg", 0.646, 0.1185, 0.7591], ["O", 0.5367, 0.4327, 0.8186], ["Al", 0.6391, 0.1582, 0.3089], ["Mg", 0.5279, 0.7479, 0.5841], ["O", 0.0179, 0.381, 0.3244], ["Al", 0.0581, 0.971, 0.3612], ["O", 0.6854, 0.7013, 0.7366], ["O", 0.5459, 0.2092, 0.2655], ["O", 0.9809, 0.2704, 0.4408], ["O", 0.5068, 0.7937, 0.3434], ["O", 0.0762, 0.8342, 0.3992], ["O", 0.4953, 0.6321, 0.482], ["Mg", 0.1165, 0.068, 0.7494], ["O", 0.9861, 0.643, 0.3139], ["Mg", 0.8319, 0.7083, 0.3019], ["Mg", 0.3613, 0.6575, 0.4154], ["O", 0.7474, 0.8851, 0.4673], ["Mg", 0.8715, 0.7518, 0.7986], ["Al", 0.5277, 0.6302, 0.6951], ["H", 0.7172, 0.5132, 0.2353], ["H", 0.8091, 0.325, 0.2102], ["H", 0.6906, 0.7881, 0.2474], ["H", 0.9138, 0.7255, 0.1936], ["H", 0.7045, 0.7611, 0.8731], ["H", 0.1794, 0.1288, 0.8456], ["H", 0.272, 0.0113, 0.9028], ["H", 0.9529, 0.2714, 0.9303]]}, "definitions": "The barrier for holes is the channel's valence edge less the insulator's, and that for electrons is the insulator's conduction edge less the channel's. By our own rule, the glass's valence edge passes over one filled level for every 20 anions, which in oxides usually puts it 0.2 to 0.7 eV under the highest, and with nitrogen can put it further. Its conduction edge passes over up to as many empty levels that are spread over fewer than ten atoms.", "run_times": ["r²SCAN and HSE06 on the channel in our DFT code, 2 runs (3 to 12 atoms): 8 to 30 s each on 16 vCPUs (AMD EPYC, Intel Xeon).", "melt, quench and vibrations of the glass with PET-MAD, 6 runs (132 atoms): 1,480 to 3,333 s each on 4 vCPUs (AMD EPYC, Intel Xeon).", "r²SCAN relaxation of the glass in our DFT code, 6 runs (132 atoms): 103 to 296 s each on 16 vCPUs (AMD EPYC).", "levels of the glass in our DFT code, once with HSE06 and twice with dielectric-dependent PBE0, 6 runs (132 atoms): 271 to 443 s each on 16 vCPUs (AMD EPYC).", "melt and quench of the film with PET-MAD, 16 runs (155 atoms): 2,309 to 3,369 s each on 4 vCPUs (AMD EPYC).", "relaxation of the sheet on the film with PET-MAD and D3, 16 runs (191 atoms): 580 to 854 s each on 4 vCPUs (AMD EPYC).", "r²SCAN+rVV10 relaxation of the stack in our DFT code, 16 runs (191 atoms): 63 to 221 s each on 16 vCPUs (AMD EPYC, Intel Xeon)."]}